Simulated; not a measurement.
{"formula": "La3Cu2Sn3", "space_group": "Cmcm", "property": "Mössbauer parameters", "of": {"nucleus": "119Sn"}, "method": {"name": "r²SCAN", "program": "dft", "known_error": "In our tests its isomer shifts missed 27 measured ones by 0.12 mm/s on average, and its splittings were typically a quarter off, and too large for tin(II)."}, "notes": ["The parameters are for atoms at rest. Velocities are for the γ ray of 23.87 keV. The splitting has the sign of eQVzz, for the excited level's tabulated quadrupole moment Q of −132 mb (Stone, IAEA, INDC(NDS)-0833, 2021). A site's number counts its element's sites in the structure's order.", "The hyperfine field rests on the calculated magnetic order, leaves out its orbital and dipolar parts, and isn't given as a value. At Sb in Pd₂MnSb it was 15% too large (Phys. Rev. C 13, OSTI 7362589).", "The isomer shift is against CaSnO₃ or SnO₂, from the density at the nucleus by a straight line that is fitted to the measured shifts of 27 sites. How well it ranks similar crystals hasn't been tested.", "Spin–orbit coupling is left out, which can move the gradients at and beside Sn. In our tests it moved some heavy elements' by next to nothing, and Bi's in Bi₂Se₃ by over half.", "The gradients are those of the magnetic state, whose order, uneven filling of the orbitals or slight distortion can give a site a gradient or an asymmetry that the structure's symmetry forbids.", "Where the asymmetry is near 1, the signs and Vzz's axis say little.", "The remaining notes are on the crystal's structure and ground state.", "r²SCAN can give a metal moments that are too large, or that the real one lacks, and can choose the wrong order."], "caution": "The crystal's structure or ground state is in some doubt; see the notes after the results.", "structure": {"cell": {"a": 4.625, "b": 11.502, "c": 15.64}, "sites": [["La", "4c", 0, 0.1259, 0.25], ["La", "8f", 0, 0.4123, 0.1118], ["Cu", "8f", 0, 0.2904, 0.5964], ["Sn", "4c", 0, 0.8271, 0.25], ["Sn", "8f", 0, 0.1242, 0.0383]], "relaxed_in": "r²SCAN", "starting_structure": "a calculated one from the Alexandria database"}, "values": {"sites": {"Sn1": {"isomer_shift_mm_per_s": 1.84, "quadrupole_splitting_mm_per_s": -0.86, "Vzz_1e21_V_per_m2": 9.32, "asymmetry": 0.85, "Vzz_axis": "along c", "contact_hyperfine_field_T": null}, "Sn2": {"isomer_shift_mm_per_s": 1.86, "quadrupole_splitting_mm_per_s": -1.54, "Vzz_1e21_V_per_m2": 18.4, "asymmetry": 0.24, "Vzz_axis": "at 66° to its shortest bond (to Cu)", "contact_hyperfine_field_T": null}}, "mean_isomer_shift_mm_per_s": 1.85}, "ground_state": {"method": "r²SCAN", "program": "dft", "energy_above_hull_meV_per_atom": 49, "magnetic_order": "antiferromagnetic", "kind_of_order_is_decided_in_this_method": false}, "notes_on_the_results": {"notes": ["At Sn1 the calculation gives a contact hyperfine field of size 0.1 T.", "At Sn2 the calculation gives a contact hyperfine field of size 0.8 T.", "By Löwdin's projections, Sn1's valence shell holds 1.37 s and 3.21 p electrons, of which the p orbital along the axis of Vzz holds 1.04 electrons, and the two across it 1.09 each on average; Sn2's valence shell holds 1.42 s and 3.12 p electrons, of which the p orbital along the axis of Vzz holds 0.87 electrons, and the two across it 1.12 each on average. These counts move charge from anions to cations, so they compare only between sites with like neighbours, and to about 0.03 electron. In our tests such counts followed large changes of a gradient, but not always those of about 10%. In a few test crystals an s electron was worth about +3.6 mm/s of shift, and a p electron −0.4.", "The remaining notes are on the crystal's structure and ground state.", "The magnetic order is undecided, since the lowest states are too close to rank with confidence."]}, "run_times": {"this_property": ["r²SCAN single point with electric field gradients, 2 runs (16 atoms, spin-polarised): 4.3 min (288 k-points) and 7.1 min (480 k-points) on 16 vCPUs (Intel Xeon).", "r²SCAN single point (16 atoms, 288 k-points, spin-polarised): 8.4 min on 16 vCPUs (Intel Xeon).", "Together these used 5.3 vCPU-hours."]}}